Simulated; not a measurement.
{"material": "monolayer antimonene on Pt(111)", "family": "contacts to monolayer semiconductors", "design": {"channel": "antimonene", "contact": "Pt", "face": null}, "system": "monolayer antimonene on Pt(111)", "channel": "antimonene", "contact": "Pt", "contact_structure": "fcc", "contact_face": "(111)", "method": "One unstrained sheet on a slab of the contact, relaxed in r²SCAN+rVV10 by our DFT code, with 0.1 eV of Gaussian smearing, from a structure that the learned potential PET-MAD had chosen and relaxed. The free sheet's HSE06 band edges, with spin–orbit shifts from r²SCAN in VASP, are placed by the electrostatic potential at the sheet's innermost atoms. The values are the cells' weighted mean.", "check_against_measurements": {"summary": "Against published spectra of 18 monolayers on clean conductors (such as those of Bruix et al.), hole barriers were 0.20 eV off (root mean square, and 0.64 at worst), and the change from one channel to another 0.13 eV off, while three monolayer transistors' electron barriers (Xing et al. and Liu et al.) were 0.16 to 0.63 eV under the calculated ones. The change from one contact to another is much less sure: in those spectra it was 0.23 eV off, no better than predicting no change (0.20), and in devices, mostly of thicker flakes that were calculated as one sheet, it was 0.34 eV off against 0.42, a gain that rests on one laboratory's series, with only 5 of 14 large calculated changes measured at half their size or more. One more measured contact gave no result, as its relaxation didn't settle. A later comparison, with one spectrum each of MoSSe, WSSe, PtTe₂, phosphorene, arsenene and PbI₂ (such as that of Sakano et al.), was worse: their hole barriers were 0.38 eV off (0.73 for phosphorene), and a change of channel 0.41 eV, against 0.73 for predicting none. Beyond those, only the dichalcogenides of Mo and W, PtSe₂, InSe and GaSe were compared. The other properties, the metallic compounds and most of the other contacts weren't.", "properties": {"electron barrier": {"bar": "missed, with an error of 0.23 eV in a change of contact in spectra, against 0.20 for predicting no change, though it met the bar in devices and, over all the spectra, for a change of channel", "least_change_taken_as_resolved": "0.45 eV"}, "hole barrier": {"bar": "missed, with an error of 0.23 eV in a change of contact in spectra, against 0.20 for predicting no change, though it met the bar in devices and, over all the spectra, for a change of channel", "least_change_taken_as_resolved": "0.45 eV"}}, "failed": {"a barrier's change between two contacts, against spectra": "an error in a change of 0.23 eV, against a bar of 0.40 and 0.20 for predicting no change, though it beat that against devices"}}, "limits": "This is an ideal, clean and static contact to an undoped sheet, unlike a metal that is evaporated straight onto one. The free sheet's edges are moved rigidly, which leaves out the contact's screening of the gap and the mixing of their states. Barriers read from transistors can be far lower. Only pure Fe, Co and Ni have spin, and no charge density wave is looked for, though a contact's free top layer can relax into one. The sheet can shift one thin slab's work function by up to about 0.3 eV.", "caution": "Some of these results are doubtful; see the notes after them.", "definitions": "The electron barrier is the sheet's conduction edge less the Fermi level, and the hole barrier the Fermi level less its valence edge. The spacing is between the two facing planes of atoms. The work of separation parts the two without letting either relax.", "free_sheet": {"structure": "buckled honeycomb", "lattice_A": [4.071, 4.071], "ionisation_energy_eV": 4.9, "electron_affinity_eV": 3.431}, "values": {"electron_barrier_eV": 0.961, "hole_barrier_eV": 0.509, "work_function_of_slab_underside_eV": 5.819, "vacuum_level_change_on_adding_sheet_eV": -1.276, "rigid_work_of_separation_J_per_m2": 1.996, "spacing_between_outer_planes_A": 2.287}, "cells": [{"contact_thickness": "4 planes", "contact_strains": [0.0095, 0.0095], "area_A2": 129.15, "weight": 0.5, "values": {"electron_barrier_eV": 0.969, "hole_barrier_eV": 0.5, "work_function_of_slab_underside_eV": 5.825, "vacuum_level_change_on_adding_sheet_eV": -1.272, "rigid_work_of_separation_J_per_m2": 1.94, "spacing_between_outer_planes_A": 2.298}, "largest_force_eV_per_A": 0.034, "structure_from_learned_potential": {"cell_A": [[12.212, 0.0, 0.0], [-6.106, 10.576, 0.0], [0.0, 0.0, 24.884]], "symbols": ["Sb", "Sb", "Sb", "Sb", "Sb", "Sb", "Sb", "Sb", "Sb", "Sb", "Sb", "Sb", "Sb", "Sb", "Sb", "Sb", "Sb", "Sb", "Pt", "Pt", "Pt", "Pt", "Pt", "Pt", "Pt", "Pt", "Pt", "Pt", "Pt", "Pt", "Pt", "Pt", "Pt", "Pt", "Pt", "Pt", "Pt", "Pt", "Pt", "Pt", "Pt", "Pt", "Pt", "Pt", "Pt", "Pt", "Pt", "Pt", "Pt", "Pt", "Pt", "Pt", "Pt", "Pt", "Pt", "Pt", "Pt", "Pt", "Pt", "Pt", "Pt", "Pt", "Pt", "Pt", "Pt", "Pt", "Pt", "Pt", "Pt", "Pt", "Pt", "Pt", "Pt", "Pt", "Pt", "Pt", "Pt", "Pt", "Pt", "Pt", "Pt", "Pt", "Pt", "Pt", "Pt", "Pt", "Pt", "Pt", "Pt", "Pt", "Pt", "Pt", "Pt", "Pt"], "positions_A": [[10.207, -0.156, 16.034], [12.132, 0.93, 17.884], [7.947, 3.321, 16.045], [9.929, 4.514, 17.805], [5.885, 6.674, 16.04], [8.038, 7.989, 17.509], [14.125, -0.054, 16.051], [16.25, 0.822, 17.809], [12.036, 3.318, 16.303], [14.138, 4.489, 17.845], [10.257, 6.785, 16.039], [12.076, 8.055, 17.873], [18.282, -0.296, 16.056], [20.312, 0.953, 17.716], [16.187, 3.232, 16.298], [18.242, 4.455, 17.873], [14.189, 6.903, 16.316], [16.3, 8.114, 17.794], [-3.513, 9.444, 13.776], [-3.239, 6.673, 13.773], [-0.967, 8.348, 13.891], [1.318, 10.0, 13.808], [-0.637, 5.575, 13.908], [1.62, 7.215, 13.81], [3.856, 8.895, 13.823], [-0.308, 2.798, 13.808], [1.933, 4.453, 13.782], [4.188, 6.117, 13.906], [6.439, 7.822, 13.772], [0.006, -0.005, 13.906], [2.246, 1.669, 13.908], [4.489, 3.34, 13.803], [6.755, 5.015, 13.896], [4.82, 0.558, 13.829], [7.044, 2.207, 13.815], [9.331, 3.9, 13.824], [9.638, 1.148, 13.808], [1.607, 0.186, 11.529], [-4.178, 7.978, 11.529], [-1.928, 9.648, 11.529], [6.427, 0.742, 11.529], [-1.607, 6.865, 11.529], [0.643, 8.535, 11.529], [2.892, 10.205, 11.529], [-1.286, 4.082, 11.529], [0.964, 5.752, 11.529], [3.214, 7.422, 11.529], [5.463, 9.092, 11.529], [11.248, 1.299, 11.529], [1.286, 2.969, 11.529], [3.535, 4.638, 11.529], [5.785, 6.308, 11.529], [3.856, 1.855, 11.529], [6.106, 3.525, 11.529], [8.356, 5.195, 11.529], [8.677, 2.412, 11.529], [0.643, 1.484, 9.276], [-5.142, 9.277, 9.276], [3.214, 0.371, 9.276], [5.463, 2.041, 9.276], [-2.571, 8.164, 9.276], [-0.321, 9.834, 9.276], [8.034, 0.928, 9.276], [-2.25, 5.381, 9.276], [0.0, 7.05, 9.276], [2.25, 8.72, 9.276], [4.499, 10.39, 9.276], [10.284, 2.598, 9.276], [0.321, 4.267, 9.276], [2.571, 5.937, 9.276], [4.82, 7.607, 9.276], [2.892, 3.154, 9.276], [5.142, 4.824, 9.276], [7.391, 6.494, 9.276], [7.713, 3.711, 9.276], [-0.321, 2.783, 7.0], [0.0, 0.0, 7.0], [2.25, 1.67, 7.0], [4.499, 3.34, 7.0], [-3.535, 9.463, 7.0], [4.82, 0.557, 7.0], [7.07, 2.226, 7.0], [-3.214, 6.679, 7.0], [-0.964, 8.349, 7.0], [1.286, 10.019, 7.0], [9.641, 1.113, 7.0], [9.32, 3.896, 7.0], [-0.643, 5.566, 7.0], [1.607, 7.236, 7.0], [3.856, 8.906, 7.0], [1.928, 4.453, 7.0], [4.178, 6.123, 7.0], [6.427, 7.793, 7.0], [6.749, 5.01, 7.0]]}, "structure_after_dft": {"cell_A": [[12.212, 0.0, 0.0], [-6.106, 10.576, 0.0], [0.0, 0.0, 24.884]], "symbols": ["Sb", "Sb", "Sb", "Sb", "Sb", "Sb", "Sb", "Sb", "Sb", "Sb", "Sb", "Sb", "Sb", "Sb", "Sb", "Sb", "Sb", "Sb", "Pt", "Pt", "Pt", "Pt", "Pt", "Pt", "Pt", "Pt", "Pt", "Pt", "Pt", "Pt", "Pt", "Pt", "Pt", "Pt", "Pt", "Pt", "Pt", "Pt", "Pt", "Pt", "Pt", "Pt", "Pt", "Pt", "Pt", "Pt", "Pt", "Pt", "Pt", "Pt", "Pt", "Pt", "Pt", "Pt", "Pt", "Pt", "Pt", "Pt", "Pt", "Pt", "Pt", "Pt", "Pt", "Pt", "Pt", "Pt", "Pt", "Pt", "Pt", "Pt", "Pt", "Pt", "Pt", "Pt", "Pt", "Pt", "Pt", "Pt", "Pt", "Pt", "Pt", "Pt", "Pt", "Pt", "Pt", "Pt", "Pt", "Pt", "Pt", "Pt", "Pt", "Pt", "Pt", "Pt"], "positions_A": [[10.148, -0.173, 16.023], [12.073, 0.977, 17.844], [7.972, 3.318, 16.023], [9.935, 4.588, 17.771], [5.935, 6.646, 16.012], [8.039, 8.005, 17.53], [14.032, -0.075, 16.006], [16.16, 0.776, 17.771], [12.031, 3.372, 16.282], [14.148, 4.485, 17.828], [10.26, 6.857, 16.008], [12.144, 8.045, 17.848], [18.244, -0.285, 16.032], [20.268, 0.95, 17.696], [16.181, 3.206, 16.299], [18.241, 4.426, 17.85], [14.239, 6.884, 16.301], [16.358, 8.077, 17.776], [-3.514, 9.453, 13.75], [-3.23, 6.666, 13.748], [-0.975, 8.345, 13.861], [1.3, 10.003, 13.79], [-0.638, 5.574, 13.879], [1.618, 7.219, 13.803], [3.849, 8.904, 13.806], [-0.31, 2.797, 13.798], [1.93, 4.453, 13.768], [4.187, 6.121, 13.874], [6.427, 7.815, 13.745], [0.009, -0.011, 13.876], [2.243, 1.667, 13.868], [4.481, 3.342, 13.802], [6.755, 5.023, 13.871], [4.822, 0.565, 13.803], [7.049, 2.224, 13.792], [9.332, 3.892, 13.8], [9.646, 1.137, 13.784], [1.607, 0.186, 11.519], [-4.178, 7.978, 11.519], [-1.928, 9.648, 11.519], [6.427, 0.742, 11.519], [-1.607, 6.865, 11.519], [0.643, 8.535, 11.519], [2.892, 10.205, 11.519], [-1.286, 4.082, 11.519], [0.964, 5.752, 11.519], [3.214, 7.422, 11.519], [5.463, 9.092, 11.519], [11.248, 1.299, 11.519], [1.286, 2.969, 11.519], [3.535, 4.638, 11.519], [5.785, 6.308, 11.519], [3.856, 1.855, 11.519], [6.106, 3.525, 11.519], [8.356, 5.195, 11.519], [8.677, 2.412, 11.519], [0.643, 1.484, 9.288], [-5.142, 9.277, 9.288], [3.214, 0.371, 9.288], [5.463, 2.041, 9.288], [-2.571, 8.164, 9.288], [-0.321, 9.834, 9.288], [8.034, 0.928, 9.288], [-2.25, 5.381, 9.288], [0.0, 7.05, 9.288], [2.25, 8.72, 9.288], [4.499, 10.39, 9.288], [10.284, 2.598, 9.288], [0.321, 4.267, 9.288], [2.571, 5.937, 9.288], [4.82, 7.607, 9.288], [2.892, 3.154, 9.288], [5.142, 4.824, 9.288], [7.391, 6.494, 9.288], [7.713, 3.711, 9.288], [-0.321, 2.783, 7.028], [0.0, 0.0, 7.028], [2.25, 1.67, 7.028], [4.499, 3.34, 7.028], [-3.535, 9.463, 7.028], [4.82, 0.557, 7.028], [7.07, 2.226, 7.028], [-3.214, 6.679, 7.028], [-0.964, 8.349, 7.028], [1.286, 10.019, 7.028], [9.641, 1.113, 7.028], [9.32, 3.896, 7.028], [-0.643, 5.566, 7.028], [1.607, 7.236, 7.028], [3.856, 8.906, 7.028], [1.928, 4.453, 7.028], [4.178, 6.123, 7.028], [6.427, 7.793, 7.028], [6.749, 5.01, 7.028]]}}, {"contact_thickness": "5 planes", "contact_strains": [0.0095, 0.0095], "area_A2": 129.15, "weight": 0.5, "values": {"electron_barrier_eV": 0.952, "hole_barrier_eV": 0.517, "work_function_of_slab_underside_eV": 5.813, "vacuum_level_change_on_adding_sheet_eV": -1.28, "rigid_work_of_separation_J_per_m2": 2.052, "spacing_between_outer_planes_A": 2.277}, "largest_force_eV_per_A": 0.019, "structure_from_learned_potential": {"cell_A": [[12.212, 0.0, 0.0], [-6.106, 10.576, 0.0], [0.0, 0.0, 27.145]], "symbols": ["Sb", "Sb", "Sb", "Sb", "Sb", "Sb", "Sb", "Sb", "Sb", "Sb", "Sb", "Sb", "Sb", "Sb", "Sb", "Sb", "Sb", "Sb", "Pt", "Pt", "Pt", "Pt", "Pt", "Pt", "Pt", "Pt", "Pt", "Pt", "Pt", "Pt", "Pt", "Pt", "Pt", "Pt", "Pt", "Pt", "Pt", "Pt", "Pt", "Pt", "Pt", "Pt", "Pt", "Pt", "Pt", "Pt", "Pt", "Pt", "Pt", "Pt", "Pt", "Pt", "Pt", "Pt", "Pt", "Pt", "Pt", "Pt", "Pt", "Pt", "Pt", "Pt", "Pt", "Pt", "Pt", "Pt", "Pt", "Pt", "Pt", "Pt", "Pt", "Pt", "Pt", "Pt", "Pt", "Pt", "Pt", "Pt", "Pt", "Pt", "Pt", "Pt", "Pt", "Pt", "Pt", "Pt", "Pt", "Pt", "Pt", "Pt", "Pt", "Pt", "Pt", "Pt", "Pt", "Pt", "Pt", "Pt", "Pt", "Pt", "Pt", "Pt", "Pt", "Pt", "Pt", "Pt", "Pt", "Pt", "Pt", "Pt", "Pt", "Pt", "Pt"], "positions_A": [[1.376, 4.326, 18.55], [3.419, 5.56, 20.137], [-0.599, 8.008, 18.573], [1.504, 9.226, 20.057], [-2.63, 11.383, 18.312], [-0.617, 12.656, 19.972], [5.344, 4.451, 18.3], [7.333, 5.623, 20.059], [3.296, 7.78, 18.301], [5.455, 9.087, 19.768], [1.494, 11.537, 18.304], [3.431, 12.617, 20.144], [9.446, 4.429, 18.564], [11.552, 5.596, 20.104], [7.683, 7.897, 18.298], [9.506, 9.162, 20.136], [5.411, 11.616, 18.305], [7.538, 12.489, 20.06], [-3.541, 9.461, 16.159], [-3.21, 6.686, 16.176], [-0.955, 8.329, 16.071], [1.285, 10.01, 16.092], [-0.639, 5.566, 16.048], [1.614, 7.232, 16.17], [3.866, 8.934, 16.037], [-0.326, 2.782, 16.178], [1.918, 4.455, 16.063], [4.184, 6.126, 16.168], [6.399, 7.782, 16.035], [0.022, -0.022, 16.038], [2.245, 1.672, 16.09], [4.472, 3.316, 16.074], [6.761, 5.01, 16.09], [4.852, 0.536, 16.076], [7.068, 2.259, 16.072], [9.333, 3.91, 16.069], [9.646, 1.107, 16.171], [1.607, 0.186, 13.785], [-4.178, 7.978, 13.785], [-1.928, 9.648, 13.785], [6.427, 0.742, 13.785], [-1.607, 6.865, 13.785], [0.643, 8.535, 13.785], [2.892, 10.205, 13.785], [-1.286, 4.082, 13.785], [0.964, 5.752, 13.785], [3.214, 7.422, 13.785], [5.463, 9.092, 13.785], [11.248, 1.299, 13.785], [1.286, 2.969, 13.785], [3.535, 4.638, 13.785], [5.785, 6.308, 13.785], [3.856, 1.855, 13.785], [6.106, 3.525, 13.785], [8.356, 5.195, 13.785], [8.677, 2.412, 13.785], [0.643, 1.484, 11.524], [-5.142, 9.277, 11.524], [3.214, 0.371, 11.524], [5.463, 2.041, 11.524], [-2.571, 8.164, 11.524], [-0.321, 9.834, 11.524], [8.034, 0.928, 11.524], [-2.25, 5.381, 11.524], [0.0, 7.05, 11.524], [2.25, 8.72, 11.524], [4.499, 10.39, 11.524], [10.284, 2.598, 11.524], [0.321, 4.267, 11.524], [2.571, 5.937, 11.524], [4.82, 7.607, 11.524], [2.892, 3.154, 11.524], [5.142, 4.824, 11.524], [7.391, 6.494, 11.524], [7.713, 3.711, 11.524], [-0.321, 2.783, 9.281], [0.0, 0.0, 9.281], [2.25, 1.67, 9.281], [4.499, 3.34, 9.281], [-3.535, 9.463, 9.281], [4.82, 0.557, 9.281], [7.07, 2.226, 9.281], [-3.214, 6.679, 9.281], [-0.964, 8.349, 9.281], [1.286, 10.019, 9.281], [9.641, 1.113, 9.281], [9.32, 3.896, 9.281], [-0.643, 5.566, 9.281], [1.607, 7.236, 9.281], [3.856, 8.906, 9.281], [1.928, 4.453, 9.281], [4.178, 6.123, 9.281], [6.427, 7.793, 9.281], [6.749, 5.01, 9.281], [-1.286, 4.082, 7.0], [11.248, 1.299, 7.0], [1.286, 2.969, 7.0], [3.535, 4.638, 7.0], [1.607, 0.186, 7.0], [3.856, 1.855, 7.0], [6.106, 3.525, 7.0], [-4.178, 7.978, 7.0], [-1.928, 9.648, 7.0], [6.427, 0.742, 7.0], [8.677, 2.412, 7.0], [8.356, 5.195, 7.0], [-1.607, 6.865, 7.0], [0.643, 8.535, 7.0], [2.892, 10.205, 7.0], [0.964, 5.752, 7.0], [3.214, 7.422, 7.0], [5.463, 9.092, 7.0], [5.785, 6.308, 7.0]]}, "structure_after_dft": {"cell_A": [[12.212, 0.0, 0.0], [-6.106, 10.576, 0.0], [0.0, 0.0, 27.145]], "symbols": ["Sb", "Sb", "Sb", "Sb", "Sb", "Sb", "Sb", "Sb", "Sb", "Sb", "Sb", "Sb", "Sb", "Sb", "Sb", "Sb", "Sb", "Sb", "Pt", "Pt", "Pt", "Pt", "Pt", "Pt", "Pt", "Pt", "Pt", "Pt", "Pt", "Pt", "Pt", "Pt", "Pt", "Pt", "Pt", "Pt", "Pt", "Pt", "Pt", "Pt", "Pt", "Pt", "Pt", "Pt", "Pt", "Pt", "Pt", "Pt", "Pt", "Pt", "Pt", "Pt", "Pt", "Pt", "Pt", "Pt", "Pt", "Pt", "Pt", "Pt", "Pt", "Pt", "Pt", "Pt", "Pt", "Pt", "Pt", "Pt", "Pt", "Pt", "Pt", "Pt", "Pt", "Pt", "Pt", "Pt", "Pt", "Pt", "Pt", "Pt", "Pt", "Pt", "Pt", "Pt", "Pt", "Pt", "Pt", "Pt", "Pt", "Pt", "Pt", "Pt", "Pt", "Pt", "Pt", "Pt", "Pt", "Pt", "Pt", "Pt", "Pt", "Pt", "Pt", "Pt", "Pt", "Pt", "Pt", "Pt", "Pt", "Pt", "Pt", "Pt", "Pt"], "positions_A": [[1.351, 4.274, 18.513], [3.401, 5.516, 20.078], [-0.533, 7.992, 18.528], [1.56, 9.196, 20.022], [-2.659, 11.384, 18.268], [-0.637, 12.64, 19.92], [5.368, 4.443, 18.26], [7.323, 5.695, 20.021], [3.346, 7.754, 18.263], [5.448, 9.106, 19.788], [1.463, 11.513, 18.263], [3.38, 12.687, 20.07], [9.415, 4.51, 18.508], [11.555, 5.588, 20.033], [7.67, 7.964, 18.264], [9.573, 9.142, 20.079], [5.346, 11.601, 18.262], [7.48, 12.445, 20.022], [-3.551, 9.461, 16.131], [-3.21, 6.682, 16.149], [-0.959, 8.33, 16.047], [1.273, 10.017, 16.068], [-0.641, 5.566, 16.048], [1.611, 7.233, 16.138], [3.853, 8.926, 16.007], [-0.326, 2.784, 16.141], [1.914, 4.459, 16.043], [4.188, 6.137, 16.138], [6.413, 7.78, 16.005], [0.018, -0.006, 16.009], [2.252, 1.68, 16.064], [4.475, 3.335, 16.041], [6.759, 5.001, 16.064], [4.834, 0.536, 16.043], [7.077, 2.25, 16.038], [9.332, 3.907, 16.041], [9.648, 1.099, 16.134], [1.607, 0.186, 13.763], [-4.178, 7.978, 13.763], [-1.928, 9.648, 13.763], [6.427, 0.742, 13.763], [-1.607, 6.865, 13.763], [0.643, 8.535, 13.763], [2.892, 10.205, 13.763], [-1.286, 4.082, 13.763], [0.964, 5.752, 13.763], [3.214, 7.422, 13.763], [5.463, 9.092, 13.763], [11.248, 1.299, 13.763], [1.286, 2.969, 13.763], [3.535, 4.638, 13.763], [5.785, 6.308, 13.763], [3.856, 1.855, 13.763], [6.106, 3.525, 13.763], [8.356, 5.195, 13.763], [8.677, 2.412, 13.763], [0.643, 1.484, 11.527], [-5.142, 9.277, 11.527], [3.214, 0.371, 11.527], [5.463, 2.041, 11.527], [-2.571, 8.164, 11.527], [-0.321, 9.834, 11.527], [8.034, 0.928, 11.527], [-2.25, 5.381, 11.527], [0.0, 7.05, 11.527], [2.25, 8.72, 11.527], [4.499, 10.39, 11.527], [10.284, 2.598, 11.527], [0.321, 4.267, 11.527], [2.571, 5.937, 11.527], [4.82, 7.607, 11.527], [2.892, 3.154, 11.527], [5.142, 4.824, 11.527], [7.391, 6.494, 11.527], [7.713, 3.711, 11.527], [-0.321, 2.783, 9.307], [0.0, 0.0, 9.307], [2.25, 1.67, 9.307], [4.499, 3.34, 9.307], [-3.535, 9.463, 9.307], [4.82, 0.557, 9.307], [7.07, 2.226, 9.307], [-3.214, 6.679, 9.307], [-0.964, 8.349, 9.307], [1.286, 10.019, 9.307], [9.641, 1.113, 9.307], [9.32, 3.896, 9.307], [-0.643, 5.566, 9.307], [1.607, 7.236, 9.307], [3.856, 8.906, 9.307], [1.928, 4.453, 9.307], [4.178, 6.123, 9.307], [6.427, 7.793, 9.307], [6.749, 5.01, 9.307], [-1.286, 4.082, 7.043], [11.248, 1.299, 7.043], [1.286, 2.969, 7.043], [3.535, 4.638, 7.043], [1.607, 0.186, 7.043], [3.856, 1.855, 7.043], [6.106, 3.525, 7.043], [-4.178, 7.978, 7.043], [-1.928, 9.648, 7.043], [6.427, 0.742, 7.043], [8.677, 2.412, 7.043], [8.356, 5.195, 7.043], [-1.607, 6.865, 7.043], [0.643, 8.535, 7.043], [2.892, 10.205, 7.043], [0.964, 5.752, 7.043], [3.214, 7.422, 7.043], [5.463, 9.092, 7.043], [5.785, 6.308, 7.043]]}}], "notes_on_the_results": {"notes": ["the sheet is chemically bound, by over 1 J/m², so mixed states may lie in its gap, and the barriers only say where the free sheet's edges would lie"]}, "run_times": ["starting structure from the learned potential PET-MAD, 2 runs (94 to 113 atoms): 97 to 112 s each on 16 vCPUs (AMD EPYC).", "r²SCAN+rVV10 relaxation in our DFT code (94 atoms): 994 s on 16 vCPUs (Intel Xeon).", "r²SCAN+rVV10 single point in our DFT code, 2 runs (94 to 113 atoms): 221 to 227 s each on 60 vCPUs (AMD EPYC).", "r²SCAN+rVV10 single points on the whole and its two parts in our DFT code (94 atoms): 336 s on 16 vCPUs (AMD EPYC).", "r²SCAN+rVV10 relaxation in our DFT code (113 atoms): 478 s on 60 vCPUs (AMD EPYC).", "r²SCAN+rVV10 single points on the whole and its two parts in our DFT code (113 atoms): 681 s on 60 vCPUs (Intel Xeon)."]}